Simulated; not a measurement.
{"material": "amorphous Ga₀.₇Ba₀.₃O₁.₃₅ on 4H-SiC", "family": "amorphous insulators on GaN and silicon carbide", "design": {"channel": "4H-SiC", "host": "Ga", "guest": "Ba", "share": 0.3, "nitrogen": 0}, "what": "one periodic stack of amorphous Ga₀.₇Ba₀.₃O₁.₃₅ and 4H-SiC(0001), with two interfaces", "formula": "Ba13Ga30C120H24O70Si120", "method": "Quenched from the melt with the learned potential PET-MAD, and partly relaxed in r²SCAN with the channel's inner planes held. The barriers use this stack's line-up, HSE06 edges for the channel, and dielectric-dependent PBE0 edges for the vibrating glass. The channel is two mirrored halves, whose backs are capped with hydrogen and face each other across a gap.", "check_against_measurements": {"summary": "Barriers for holes were compared with 18 photoemission values from three groups, mostly of simple oxides on GaN. A change of insulator within one group's values was 0.63 eV off, against 1.03 eV for predicting no change, but among the metal oxides alone it was hardly better than predicting no change. Barriers for electrons failed the same check (1.6 eV off, no better than no change), and oxynitrides, the interface's own dipole and the other properties are unchecked.", "properties": {"barrier for holes": {"bar": "missed, with an error in a change of 0.63 eV, where 0.5 was allowed and predicting no change gives 1.03", "least_change_taken_as_resolved": "0.65 eV"}}, "failed": {"barrier for electrons": "an error in a change of 1.63 eV, against a bar of 0.50 and 1.60 for predicting no change"}}, "known_limit": "Against 12 measured cases on GaN and SiC, ten of this method's conduction edges were within about 0.8 eV, as often high as low. MgO's was about 3 eV too low, and that of an oxide of Al and Ti 1.5 eV too high. So a change in the barrier for electrons between insulators was no better than predicting none.", "caveats": ["By our own rule, a cell is partly crystallised if its cations' strongest Bragg peak is over half a perfect crystal's. Glassy ones have 0.15 to 0.4 of it, and some lie between.", "The hybrid's gaps of these glasses can miss those of real films by about 2 eV either way. Silica's is 9.9 eV against a measured 8.9 (Afanas'ev and Stesmans, 2000), and MgO's barriers on GaN are 2.3 eV for holes and 0.1 for electrons, against a measured 1.2 and 2.8 (Supardan and colleagues, 2019)."], "quench_ps": 13.8, "partly_crystallised": false, "strongest_bragg_peak_of_the_cations": 0.204, "barriers_ev": {"electrons": -0.791, "holes": 2.718}, "r2scan_gap_at_one_k_point_ev": 1.627, "largest_force_left_ev_angstrom": 0.101, "structure_from_learned_potential": {"lattice_angstrom": [[9.228, 5.328, 0.0], [-9.228, 5.328, 0.0], [0.0, 0.0, 47.777]], "sites_fractional": [["Si", 0.9999, 0.5023, 0.5741], ["Si", 0.1701, 0.839, 0.5731], ["Si", 0.9986, 0.9972, 0.5728], ["Si", 0.1653, 0.3344, 0.5743], ["Si", 0.3289, 0.6662, 0.5754], ["Si", 0.3342, 0.1702, 0.5742], ["Si", 0.5022, 0.5004, 0.5741], ["Si", 0.6672, 0.8327, 0.5725], ["Si", 0.4989, 0.9989, 0.5735], ["Si", 0.6673, 0.3322, 0.5738], ["Si", 0.8346, 0.6645, 0.5728], ["Si", 0.8363, 0.1666, 0.5717], ["C", 0.1664, 0.6682, 0.5605], ["C", 0.3359, 0.0033, 0.5601], ["C", 0.1637, 0.1669, 0.5609], ["C", 0.3326, 0.5005, 0.5619], ["C", 0.4976, 0.8307, 0.5613], ["C", 0.5028, 0.3352, 0.5605], ["C", 0.6679, 0.6666, 0.56], ["C", 0.8341, 0.9996, 0.5595], ["C", 0.6675, 0.1653, 0.5603], ["C", 0.8331, 0.4983, 0.5604], ["C", 0.0005, 0.8337, 0.5601], ["C", 0.0009, 0.3357, 0.5605], ["Si", 0.1668, 0.6669, 0.5211], ["Si", 0.334, 0.0007, 0.521], ["Si", 0.166, 0.1668, 0.5212], ["Si", 0.3329, 0.5001, 0.5216], ["Si", 0.4988, 0.8324, 0.5212], ["Si", 0.5007, 0.3338, 0.5212], ["Si", 0.6667, 0.6662, 0.5208], ["Si", 0.8336, 0.9999, 0.5204], ["Si", 0.6664, 0.1664, 0.5208], ["Si", 0.8331, 0.4996, 0.5209], ["Si", 0.0001, 0.8336, 0.5207], ["Si", 0.0004, 0.3341, 0.5209], ["C", 0.1667, 0.5, 0.5078], ["C", 0.3333, 0.8333, 0.5078], ["C", 0.1667, 1.0, 0.5078], ["C", 0.3333, 0.3333, 0.5078], ["C", 0.5, 0.6667, 0.5078], ["C", 0.5, 0.1667, 0.5078], ["C", 0.6667, 0.5, 0.5078], ["C", 0.8333, 0.8333, 0.5078], ["C", 0.6667, 1.0, 0.5078], ["C", 0.8333, 0.3333, 0.5078], ["C", 0.0, 0.6667, 0.5078], ["C", 0.0, 0.1667, 0.5078], ["Si", 0.1667, 0.5, 0.4682], ["Si", 0.3333, 0.8333, 0.4682], ["Si", 0.1667, 1.0, 0.4682], ["Si", 0.3333, 0.3333, 0.4682], ["Si", 0.5, 0.6667, 0.4682], ["Si", 0.5, 0.1667, 0.4682], ["Si", 0.6667, 0.5, 0.4682], ["Si", 0.8333, 0.8333, 0.4682], ["Si", 0.6667, 1.0, 0.4682], ["Si", 0.8333, 0.3333, 0.4682], ["Si", 0.0, 0.6667, 0.4682], ["Si", 0.0, 0.1667, 0.4682], ["C", 0.1667, 0.6667, 0.455], ["C", 0.3333, 0.0, 0.455], ["C", 0.1667, 0.1667, 0.455], ["C", 0.3333, 0.5, 0.455], ["C", 0.5, 0.8333, 0.455], ["C", 0.5, 0.3333, 0.455], ["C", 0.6667, 0.6667, 0.455], ["C", 0.8333, 0.0, 0.455], ["C", 0.6667, 0.1667, 0.455], ["C", 0.8333, 0.5, 0.455], ["C", 0.0, 0.8333, 0.455], ["C", 0.0, 0.3333, 0.455], ["Si", 0.1667, 0.6667, 0.4155], ["Si", 0.3333, 0.0, 0.4155], ["Si", 0.1667, 0.1667, 0.4155], ["Si", 0.3333, 0.5, 0.4155], ["Si", 0.5, 0.8333, 0.4155], ["Si", 0.5, 0.3333, 0.4155], ["Si", 0.6667, 0.6667, 0.4155], ["Si", 0.8333, 0.0, 0.4155], ["Si", 0.6667, 0.1667, 0.4155], ["Si", 0.8333, 0.5, 0.4155], ["Si", 0.0, 0.8333, 0.4155], ["Si", 0.0, 0.3333, 0.4155], ["C", 1.0, 0.5, 0.4024], ["C", 0.1667, 0.8333, 0.4024], ["C", 0.0, 0.0, 0.4024], ["C", 0.1667, 0.3333, 0.4024], ["C", 0.3333, 0.6667, 0.4024], ["C", 0.3333, 0.1667, 0.4024], ["C", 0.5, 0.5, 0.4024], ["C", 0.6667, 0.8333, 0.4024], ["C", 0.5, 1.0, 0.4024], ["C", 0.6667, 0.3333, 0.4024], ["C", 0.8333, 0.6667, 0.4024], ["C", 0.8333, 0.1667, 0.4024], ["Si", 1.0, 0.5, 0.3628], ["Si", 0.1667, 0.8333, 0.3628], ["Si", 0.0, 0.0, 0.3628], ["Si", 0.1667, 0.3333, 0.3628], ["Si", 0.3333, 0.6667, 0.3628], ["Si", 0.3333, 0.1667, 0.3628], ["Si", 0.5, 0.5, 0.3628], ["Si", 0.6667, 0.8333, 0.3628], ["Si", 0.5, 1.0, 0.3628], ["Si", 0.6667, 0.3333, 0.3628], ["Si", 0.8333, 0.6667, 0.3628], ["Si", 0.8333, 0.1667, 0.3628], ["C", 0.1667, 0.6667, 0.3496], ["C", 0.3333, 0.0, 0.3496], ["C", 0.1667, 0.1667, 0.3496], ["C", 0.3333, 0.5, 0.3496], ["C", 0.5, 0.8333, 0.3496], ["C", 0.5, 0.3333, 0.3496], ["C", 0.6667, 0.6667, 0.3496], ["C", 0.8333, 0.0, 0.3496], ["C", 0.6667, 0.1667, 0.3496], ["C", 0.8333, 0.5, 0.3496], ["C", 0.0, 0.8333, 0.3496], ["C", 0.0, 0.3333, 0.3496], ["H", 0.1667, 0.6667, 0.3272], ["H", 0.3333, 0.0, 0.3272], ["H", 0.1667, 0.1667, 0.3272], ["H", 0.3333, 0.5, 0.3272], ["H", 0.5, 0.8333, 0.3272], ["H", 0.5, 0.3333, 0.3272], ["H", 0.6667, 0.6667, 0.3272], ["H", 0.8333, 0.0, 0.3272], ["H", 0.6667, 0.1667, 0.3272], ["H", 0.8333, 0.5, 0.3272], ["H", 0.0, 0.8333, 0.3272], ["H", 0.0, 0.3333, 0.3272], ["Si", 0.9992, 0.5027, 0.9997], ["Si", 0.1657, 0.8384, 0.0009], ["Si", 0.0026, 0.0017, 0.0008], ["Si", 0.1657, 0.3335, 0.9966], ["Si", 0.3274, 0.6679, 0.9984], ["Si", 0.34, 0.1726, 0.9993], ["Si", 0.4992, 0.502, 0.9996], ["Si", 0.668, 0.8333, 0.9991], ["Si", 0.4987, 0.0017, 0.0069], ["Si", 0.6676, 0.3385, 0.9988], ["Si", 0.8339, 0.6687, 0.9993], ["Si", 0.8351, 0.1652, 0.9983], ["C", 0.1657, 0.6696, 0.0134], ["C", 0.3335, 0.0023, 0.0143], ["C", 0.1698, 0.1701, 0.0126], ["C", 0.3313, 0.5026, 0.0116], ["C", 0.4991, 0.833, 0.012], ["C", 0.5034, 0.3381, 0.0135], ["C", 0.6664, 0.6688, 0.0131], ["C", 0.8324, 0.0003, 0.0132], ["C", 0.6682, 0.1693, 0.0117], ["C", 0.8335, 0.5016, 0.0132], ["C", 0.999, 0.8341, 0.0138], ["C", 0.9986, 0.3335, 0.0118], ["Si", 0.166, 0.6664, 0.0526], ["Si", 0.3328, 0.0005, 0.0537], ["Si", 0.1675, 0.1682, 0.052], ["Si", 0.3322, 0.4997, 0.0517], ["Si", 0.4996, 0.8321, 0.0529], ["Si", 0.5007, 0.3349, 0.0525], ["Si", 0.667, 0.667, 0.0524], ["Si", 0.8336, 0.0001, 0.0525], ["Si", 0.6679, 0.1682, 0.0528], ["Si", 0.8332, 0.5006, 0.0524], ["Si", 0.9993, 0.8329, 0.0528], ["Si", 0.0002, 0.333, 0.0518], ["C", 0.1667, 0.5, 0.0658], ["C", 0.3333, 0.8333, 0.0658], ["C", 0.1667, 1.0, 0.0658], ["C", 0.3333, 0.3333, 0.0658], ["C", 0.5, 0.6667, 0.0658], ["C", 0.5, 0.1667, 0.0658], ["C", 0.6667, 0.5, 0.0658], ["C", 0.8333, 0.8333, 0.0658], ["C", 0.6667, 1.0, 0.0658], ["C", 0.8333, 0.3333, 0.0658], ["C", 0.0, 0.6667, 0.0658], ["C", 0.0, 0.1667, 0.0658], ["Si", 0.1667, 0.5, 0.1054], ["Si", 0.3333, 0.8333, 0.1054], ["Si", 0.1667, 1.0, 0.1054], ["Si", 0.3333, 0.3333, 0.1054], ["Si", 0.5, 0.6667, 0.1054], ["Si", 0.5, 0.1667, 0.1054], ["Si", 0.6667, 0.5, 0.1054], ["Si", 0.8333, 0.8333, 0.1054], ["Si", 0.6667, 1.0, 0.1054], ["Si", 0.8333, 0.3333, 0.1054], ["Si", 0.0, 0.6667, 0.1054], ["Si", 0.0, 0.1667, 0.1054], ["C", 0.1667, 0.6667, 0.1186], ["C", 0.3333, 0.0, 0.1186], ["C", 0.1667, 0.1667, 0.1186], ["C", 0.3333, 0.5, 0.1186], ["C", 0.5, 0.8333, 0.1186], ["C", 0.5, 0.3333, 0.1186], ["C", 0.6667, 0.6667, 0.1186], ["C", 0.8333, 0.0, 0.1186], ["C", 0.6667, 0.1667, 0.1186], ["C", 0.8333, 0.5, 0.1186], ["C", 0.0, 0.8333, 0.1186], ["C", 0.0, 0.3333, 0.1186], ["Si", 0.1667, 0.6667, 0.1581], ["Si", 0.3333, 0.0, 0.1581], ["Si", 0.1667, 0.1667, 0.1581], ["Si", 0.3333, 0.5, 0.1581], ["Si", 0.5, 0.8333, 0.1581], ["Si", 0.5, 0.3333, 0.1581], ["Si", 0.6667, 0.6667, 0.1581], ["Si", 0.8333, 0.0, 0.1581], ["Si", 0.6667, 0.1667, 0.1581], ["Si", 0.8333, 0.5, 0.1581], ["Si", 0.0, 0.8333, 0.1581], ["Si", 0.0, 0.3333, 0.1581], ["C", 1.0, 0.5, 0.1712], ["C", 0.1667, 0.8333, 0.1712], ["C", 0.0, 0.0, 0.1712], ["C", 0.1667, 0.3333, 0.1712], ["C", 0.3333, 0.6667, 0.1712], ["C", 0.3333, 0.1667, 0.1712], ["C", 0.5, 0.5, 0.1712], ["C", 0.6667, 0.8333, 0.1712], ["C", 0.5, 1.0, 0.1712], ["C", 0.6667, 0.3333, 0.1712], ["C", 0.8333, 0.6667, 0.1712], ["C", 0.8333, 0.1667, 0.1712], ["Si", 1.0, 0.5, 0.2108], ["Si", 0.1667, 0.8333, 0.2108], ["Si", 0.0, 0.0, 0.2108], ["Si", 0.1667, 0.3333, 0.2108], ["Si", 0.3333, 0.6667, 0.2108], ["Si", 0.3333, 0.1667, 0.2108], ["Si", 0.5, 0.5, 0.2108], ["Si", 0.6667, 0.8333, 0.2108], ["Si", 0.5, 1.0, 0.2108], ["Si", 0.6667, 0.3333, 0.2108], ["Si", 0.8333, 0.6667, 0.2108], ["Si", 0.8333, 0.1667, 0.2108], ["C", 0.1667, 0.6667, 0.224], ["C", 0.3333, 0.0, 0.224], ["C", 0.1667, 0.1667, 0.224], ["C", 0.3333, 0.5, 0.224], ["C", 0.5, 0.8333, 0.224], ["C", 0.5, 0.3333, 0.224], ["C", 0.6667, 0.6667, 0.224], ["C", 0.8333, 0.0, 0.224], ["C", 0.6667, 0.1667, 0.224], ["C", 0.8333, 0.5, 0.224], ["C", 0.0, 0.8333, 0.224], ["C", 0.0, 0.3333, 0.224], ["H", 0.1667, 0.6667, 0.2464], ["H", 0.3333, 0.0, 0.2464], ["H", 0.1667, 0.1667, 0.2464], ["H", 0.3333, 0.5, 0.2464], ["H", 0.5, 0.8333, 0.2464], ["H", 0.5, 0.3333, 0.2464], ["H", 0.6667, 0.6667, 0.2464], ["H", 0.8333, 0.0, 0.2464], ["H", 0.6667, 0.1667, 0.2464], ["H", 0.8333, 0.5, 0.2464], ["H", 0.0, 0.8333, 0.2464], ["H", 0.0, 0.3333, 0.2464], ["Ba", 0.0414, 0.4179, 0.8074], ["O", 0.8389, 0.6651, 0.607], ["O", 0.1906, 0.9789, 0.6915], ["O", 0.979, 0.9845, 0.6085], ["O", 0.0328, 0.566, 0.8633], ["Ba", 0.835, 0.4692, 0.6559], ["Ga", 0.8709, 0.7567, 0.8345], ["O", 0.1716, 0.8509, 0.9672], ["O", 0.9102, 0.0209, 0.9145], ["O", 0.482, 0.0018, 0.775], ["O", 0.8257, 0.6615, 0.9654], ["O", 0.0325, 0.1834, 0.7968], ["Ga", 0.6102, 0.2655, 0.8289], ["O", 0.137, 0.6834, 0.9133], ["O", 0.8864, 0.0849, 0.6606], ["Ga", 0.5479, 0.4172, 0.8838], ["Ga", 0.4616, 0.855, 0.7172], ["O", 0.1709, 0.2129, 0.6533], ["O", 0.485, 0.5569, 0.7867], ["O", 0.6746, 0.8655, 0.7728], ["O", 0.908, 0.7641, 0.8731], ["O", 0.3885, 0.7254, 0.7461], ["Ga", 0.831, 0.8929, 0.8854], ["Ga", 0.7662, 0.3794, 0.7314], ["O", 0.4307, 0.7609, 0.8142], ["Ga", 0.2321, 0.4102, 0.6454], ["O", 0.6475, 0.922, 0.703], ["Ga", 0.6803, 0.1057, 0.6942], ["O", 0.3185, 0.6834, 0.9643], ["O", 0.4041, 0.5388, 0.6604], ["O", 0.5672, 0.396, 0.6664], ["Ba", 0.2047, 0.153, 0.9299], ["Ga", 0.0455, 0.2044, 0.6823], ["Ga", 0.6774, 0.1586, 0.622], ["O", 0.8244, 0.2648, 0.7126], ["Ba", 0.5542, 0.5176, 0.7104], ["O", 0.2756, 0.0836, 0.7524], ["Ga", 0.4605, 0.1119, 0.747], ["O", 0.2174, 0.8982, 0.864], ["O", 0.6779, 0.3211, 0.6083], ["Ba", 0.4563, 0.6386, 0.9219], ["O", 0.5121, 0.0031, 0.6081], ["Ba", 0.2351, 0.8696, 0.8074], ["O", 0.3598, 0.1679, 0.9669], ["O", 0.9548, 0.8975, 0.7336], ["Ba", 0.8729, 0.0796, 0.7507], ["O", 0.8847, 0.0095, 0.8529], ["O", 0.4968, 0.0461, 0.7138], ["Ba", 0.5272, 0.8189, 0.6497], ["Ba", 0.1453, 0.5159, 0.7197], ["Ba", 0.6291, 0.9674, 0.8471], ["O", 0.5021, 0.507, 0.6076], ["Ga", 0.0265, 0.0731, 0.8268], ["O", 0.1117, 0.1967, 0.7172], ["Ga", 0.9211, 0.7132, 0.7337], ["O", 0.4438, 0.0993, 0.8347], ["O", 0.2051, 0.3726, 0.8959], ["O", 0.0109, 0.5187, 0.9655], ["O", 0.1606, 0.3319, 0.963], ["O", 0.5077, 0.5059, 0.9655], ["Ba", 0.9932, 0.3504, 0.9241], ["O", 0.6778, 0.348, 0.9648], ["Ga", 0.8556, 0.4713, 0.8501], ["Ga", 0.3161, 0.0952, 0.8622], ["Ga", 0.4623, 0.6003, 0.825], ["O", 0.2648, 0.4542, 0.8278], ["Ga", 0.5569, 0.5247, 0.6435], ["O", 0.7139, 0.7059, 0.6549], ["Ga", 0.9989, 0.1468, 0.6282], ["O", 0.1765, 0.8459, 0.6069], ["O", 0.3301, 0.1797, 0.6068], ["O", 0.6347, 0.5256, 0.9138], ["Ga", 0.8171, 0.8055, 0.6243], ["O", 0.8817, 0.4343, 0.7637], ["O", 0.9946, 0.9957, 0.967], ["O", 0.8413, 0.1637, 0.6069], ["O", 0.8092, 0.5486, 0.7115], ["O", 0.088, 0.6938, 0.659], ["O", 0.4043, 0.2275, 0.8894], ["Ga", 0.1733, 0.8012, 0.6907], ["O", 0.5743, 0.3085, 0.7393], ["Ga", 0.6739, 0.7038, 0.7842], ["O", 0.1436, 0.3286, 0.6093], ["Ga", 0.1516, 0.6837, 0.6242], ["O", 0.6677, 0.8384, 0.9645], ["Ga", 0.4883, 0.8293, 0.7776], ["O", 0.7954, 0.2883, 0.832], ["O", 0.7826, 0.6411, 0.7646], ["Ga", 0.7782, 0.493, 0.7864], ["O", 0.6003, 0.3555, 0.7978], ["O", 0.4688, 0.4995, 0.8599], ["O", 0.6797, 0.8376, 0.6065], ["O", 0.0149, 0.9035, 0.814], ["O", 0.6428, 0.1465, 0.6591], ["Ba", 0.3286, 0.2866, 0.7902], ["Ga", 0.266, 0.3674, 0.8617], ["O", 0.0952, 0.7236, 0.7261], ["Ga", 0.1553, 0.6936, 0.9504], ["O", 0.6889, 0.7191, 0.8233], ["Ga", 0.0776, 0.7375, 0.8823], ["O", 0.0053, 0.5135, 0.6083], ["O", 0.3256, 0.7627, 0.6898], ["O", 0.2131, 0.1788, 0.8448], ["O", 0.0912, 0.396, 0.6711], ["O", 0.6379, 0.823, 0.8865], ["O", 0.6681, 0.3956, 0.8597], ["Ba", 0.3712, 0.1268, 0.6526], ["O", 0.8847, 0.595, 0.8183], ["Ga", 0.8366, 0.9862, 0.9497], ["Ga", 0.6675, 0.5012, 0.9499], ["Ga", 0.1421, 0.0354, 0.7237], ["O", 0.3116, 0.6672, 0.6103], ["O", 0.8304, 0.1489, 0.964]]}, "structure_after_r2scan": {"lattice_angstrom": [[9.228, 5.328, 0.0], [-9.228, 5.328, 0.0], [0.0, 0.0, 47.777]], "sites_fractional": [["Si", 0.9986, 0.4999, 0.5737], ["Si", 0.1695, 0.8375, 0.5732], ["Si", 0.9977, 0.9958, 0.573], ["Si", 0.165, 0.3326, 0.574], ["Si", 0.3283, 0.6638, 0.5749], ["Si", 0.3337, 0.1691, 0.5744], ["Si", 0.5015, 0.4993, 0.5744], ["Si", 0.6666, 0.8316, 0.5725], ["Si", 0.4976, 0.9969, 0.5734], ["Si", 0.6667, 0.3311, 0.5738], ["Si", 0.834, 0.6624, 0.5726], ["Si", 0.8362, 0.1652, 0.5717], ["C", 0.1656, 0.6668, 0.5605], ["C", 0.335, 0.0022, 0.5603], ["C", 0.1633, 0.1652, 0.5611], ["C", 0.3325, 0.4989, 0.5618], ["C", 0.4971, 0.8294, 0.5612], ["C", 0.502, 0.3341, 0.5607], ["C", 0.6672, 0.6652, 0.5602], ["C", 0.8336, 0.9985, 0.5596], ["C", 0.6671, 0.1639, 0.5605], ["C", 0.8322, 0.4965, 0.5602], ["C", 0.0002, 0.8325, 0.5603], ["C", 0.0004, 0.334, 0.5604], ["Si", 0.1666, 0.6667, 0.521], ["Si", 0.3338, 0.0005, 0.521], ["Si", 0.1657, 0.1662, 0.5212], ["Si", 0.333, 0.4997, 0.5215], ["Si", 0.4988, 0.8321, 0.5212], ["Si", 0.5007, 0.3337, 0.5213], ["Si", 0.6665, 0.6659, 0.5209], ["Si", 0.8336, 0.9997, 0.5204], ["Si", 0.6664, 0.1662, 0.5208], ["Si", 0.8329, 0.4992, 0.5208], ["Si", 0.0002, 0.8335, 0.5208], ["Si", 0.0003, 0.3337, 0.5208], ["C", 0.1667, 0.5, 0.5078], ["C", 0.3333, 0.8333, 0.5078], ["C", 0.1667, 1.0, 0.5078], ["C", 0.3333, 0.3333, 0.5078], ["C", 0.5, 0.6667, 0.5078], ["C", 0.5, 0.1667, 0.5078], ["C", 0.6667, 0.5, 0.5078], ["C", 0.8333, 0.8333, 0.5078], ["C", 0.6667, 1.0, 0.5078], ["C", 0.8333, 0.3333, 0.5078], ["C", 0.0, 0.6667, 0.5078], ["C", 0.0, 0.1667, 0.5078], ["Si", 0.1667, 0.5, 0.4682], ["Si", 0.3333, 0.8333, 0.4682], ["Si", 0.1667, 1.0, 0.4682], ["Si", 0.3333, 0.3333, 0.4682], ["Si", 0.5, 0.6667, 0.4682], ["Si", 0.5, 0.1667, 0.4682], ["Si", 0.6667, 0.5, 0.4682], ["Si", 0.8333, 0.8333, 0.4682], ["Si", 0.6667, 1.0, 0.4682], ["Si", 0.8333, 0.3333, 0.4682], ["Si", 0.0, 0.6667, 0.4682], ["Si", 0.0, 0.1667, 0.4682], ["C", 0.1667, 0.6667, 0.455], ["C", 0.3333, 0.0, 0.455], ["C", 0.1667, 0.1667, 0.455], ["C", 0.3333, 0.5, 0.455], ["C", 0.5, 0.8333, 0.455], ["C", 0.5, 0.3333, 0.455], ["C", 0.6667, 0.6667, 0.455], ["C", 0.8333, 0.0, 0.455], ["C", 0.6667, 0.1667, 0.455], ["C", 0.8333, 0.5, 0.455], ["C", 0.0, 0.8333, 0.455], ["C", 0.0, 0.3333, 0.455], ["Si", 0.1667, 0.6667, 0.4155], ["Si", 0.3333, 0.0, 0.4155], ["Si", 0.1667, 0.1667, 0.4155], ["Si", 0.3333, 0.5, 0.4155], ["Si", 0.5, 0.8333, 0.4155], ["Si", 0.5, 0.3333, 0.4155], ["Si", 0.6667, 0.6667, 0.4155], ["Si", 0.8333, 0.0, 0.4155], ["Si", 0.6667, 0.1667, 0.4155], ["Si", 0.8333, 0.5, 0.4155], ["Si", 0.0, 0.8333, 0.4155], ["Si", 0.0, 0.3333, 0.4155], ["C", 1.0, 0.5, 0.4024], ["C", 0.1667, 0.8333, 0.4024], ["C", 0.0, 0.0, 0.4024], ["C", 0.1667, 0.3333, 0.4024], ["C", 0.3333, 0.6667, 0.4024], ["C", 0.3333, 0.1667, 0.4024], ["C", 0.5, 0.5, 0.4024], ["C", 0.6667, 0.8333, 0.4024], ["C", 0.5, 1.0, 0.4024], ["C", 0.6667, 0.3333, 0.4024], ["C", 0.8333, 0.6667, 0.4024], ["C", 0.8333, 0.1667, 0.4024], ["Si", 1.0, 0.5, 0.3628], ["Si", 0.1667, 0.8333, 0.3628], ["Si", 0.0, 0.0, 0.3628], ["Si", 0.1667, 0.3333, 0.3628], ["Si", 0.3333, 0.6667, 0.3628], ["Si", 0.3333, 0.1667, 0.3628], ["Si", 0.5, 0.5, 0.3628], ["Si", 0.6667, 0.8333, 0.3628], ["Si", 0.5, 1.0, 0.3628], ["Si", 0.6667, 0.3333, 0.3628], ["Si", 0.8333, 0.6667, 0.3628], ["Si", 0.8333, 0.1667, 0.3628], ["C", 0.1667, 0.6667, 0.3496], ["C", 0.3333, 0.0, 0.3496], ["C", 0.1667, 0.1667, 0.3496], ["C", 0.3333, 0.5, 0.3496], ["C", 0.5, 0.8333, 0.3496], ["C", 0.5, 0.3333, 0.3496], ["C", 0.6667, 0.6667, 0.3496], ["C", 0.8333, 0.0, 0.3496], ["C", 0.6667, 0.1667, 0.3496], ["C", 0.8333, 0.5, 0.3496], ["C", 0.0, 0.8333, 0.3496], ["C", 0.0, 0.3333, 0.3496], ["H", 0.1667, 0.6667, 0.3272], ["H", 0.3333, 0.0, 0.3272], ["H", 0.1667, 0.1667, 0.3272], ["H", 0.3333, 0.5, 0.3272], ["H", 0.5, 0.8333, 0.3272], ["H", 0.5, 0.3333, 0.3272], ["H", 0.6667, 0.6667, 0.3272], ["H", 0.8333, 0.0, 0.3272], ["H", 0.6667, 0.1667, 0.3272], ["H", 0.8333, 0.5, 0.3272], ["H", 0.0, 0.8333, 0.3272], ["H", 0.0, 0.3333, 0.3272], ["Si", 0.9981, 0.4997, 0.0004], ["Si", 0.1659, 0.8367, 0.0008], ["Si", 0.0026, 0.0005, 0.001], ["Si", 0.1659, 0.3317, 0.9971], ["Si", 0.3274, 0.6661, 0.9987], ["Si", 0.3392, 0.1704, 0.9997], ["Si", 0.4994, 0.5005, 0.9997], ["Si", 0.6672, 0.8318, 0.9995], ["Si", 0.4984, 0.0006, 0.0067], ["Si", 0.667, 0.3368, 0.9991], ["Si", 0.8344, 0.668, 0.9998], ["Si", 0.8345, 0.1638, 0.9988], ["C", 0.1654, 0.6679, 0.0134], ["C", 0.3331, 0.0007, 0.0142], ["C", 0.1694, 0.1684, 0.0127], ["C", 0.3317, 0.5012, 0.0116], ["C", 0.4986, 0.8319, 0.0121], ["C", 0.5024, 0.3364, 0.0136], ["C", 0.6663, 0.6675, 0.0132], ["C", 0.8324, 0.9989, 0.0133], ["C", 0.6678, 0.1679, 0.0118], ["C", 0.8332, 0.5003, 0.0134], ["C", 0.9998, 0.8336, 0.0137], ["C", 0.9987, 0.3318, 0.0121], ["Si", 0.166, 0.6663, 0.0526], ["Si", 0.3327, 0.0, 0.0536], ["Si", 0.1675, 0.1679, 0.0521], ["Si", 0.3323, 0.4995, 0.0517], ["Si", 0.4994, 0.8321, 0.053], ["Si", 0.5006, 0.3346, 0.0525], ["Si", 0.667, 0.6668, 0.0524], ["Si", 0.8336, 0.9997, 0.0525], ["Si", 0.6675, 0.1678, 0.0529], ["Si", 0.833, 0.5003, 0.0525], ["Si", 0.9994, 0.8326, 0.0528], ["Si", 0.0, 0.3325, 0.0519], ["C", 0.1667, 0.5, 0.0658], ["C", 0.3333, 0.8333, 0.0658], ["C", 0.1667, 1.0, 0.0658], ["C", 0.3333, 0.3333, 0.0658], ["C", 0.5, 0.6667, 0.0658], ["C", 0.5, 0.1667, 0.0658], ["C", 0.6667, 0.5, 0.0658], ["C", 0.8333, 0.8333, 0.0658], ["C", 0.6667, 1.0, 0.0658], ["C", 0.8333, 0.3333, 0.0658], ["C", 0.0, 0.6667, 0.0658], ["C", 0.0, 0.1667, 0.0658], ["Si", 0.1667, 0.5, 0.1054], ["Si", 0.3333, 0.8333, 0.1054], ["Si", 0.1667, 1.0, 0.1054], ["Si", 0.3333, 0.3333, 0.1054], ["Si", 0.5, 0.6667, 0.1054], ["Si", 0.5, 0.1667, 0.1054], ["Si", 0.6667, 0.5, 0.1054], ["Si", 0.8333, 0.8333, 0.1054], ["Si", 0.6667, 1.0, 0.1054], ["Si", 0.8333, 0.3333, 0.1054], ["Si", 0.0, 0.6667, 0.1054], ["Si", 0.0, 0.1667, 0.1054], ["C", 0.1667, 0.6667, 0.1186], ["C", 0.3333, 0.0, 0.1186], ["C", 0.1667, 0.1667, 0.1186], ["C", 0.3333, 0.5, 0.1186], ["C", 0.5, 0.8333, 0.1186], ["C", 0.5, 0.3333, 0.1186], ["C", 0.6667, 0.6667, 0.1186], ["C", 0.8333, 0.0, 0.1186], ["C", 0.6667, 0.1667, 0.1186], ["C", 0.8333, 0.5, 0.1186], ["C", 0.0, 0.8333, 0.1186], ["C", 0.0, 0.3333, 0.1186], ["Si", 0.1667, 0.6667, 0.1581], ["Si", 0.3333, 0.0, 0.1581], ["Si", 0.1667, 0.1667, 0.1581], ["Si", 0.3333, 0.5, 0.1581], ["Si", 0.5, 0.8333, 0.1581], ["Si", 0.5, 0.3333, 0.1581], ["Si", 0.6667, 0.6667, 0.1581], ["Si", 0.8333, 0.0, 0.1581], ["Si", 0.6667, 0.1667, 0.1581], ["Si", 0.8333, 0.5, 0.1581], ["Si", 0.0, 0.8333, 0.1581], ["Si", 0.0, 0.3333, 0.1581], ["C", 1.0, 0.5, 0.1712], ["C", 0.1667, 0.8333, 0.1712], ["C", 0.0, 0.0, 0.1712], ["C", 0.1667, 0.3333, 0.1712], ["C", 0.3333, 0.6667, 0.1712], ["C", 0.3333, 0.1667, 0.1712], ["C", 0.5, 0.5, 0.1712], ["C", 0.6667, 0.8333, 0.1712], ["C", 0.5, 1.0, 0.1712], ["C", 0.6667, 0.3333, 0.1712], ["C", 0.8333, 0.6667, 0.1712], ["C", 0.8333, 0.1667, 0.1712], ["Si", 1.0, 0.5, 0.2108], ["Si", 0.1667, 0.8333, 0.2108], ["Si", 0.0, 0.0, 0.2108], ["Si", 0.1667, 0.3333, 0.2108], ["Si", 0.3333, 0.6667, 0.2108], ["Si", 0.3333, 0.1667, 0.2108], ["Si", 0.5, 0.5, 0.2108], ["Si", 0.6667, 0.8333, 0.2108], ["Si", 0.5, 1.0, 0.2108], ["Si", 0.6667, 0.3333, 0.2108], ["Si", 0.8333, 0.6667, 0.2108], ["Si", 0.8333, 0.1667, 0.2108], ["C", 0.1667, 0.6667, 0.224], ["C", 0.3333, 0.0, 0.224], ["C", 0.1667, 0.1667, 0.224], ["C", 0.3333, 0.5, 0.224], ["C", 0.5, 0.8333, 0.224], ["C", 0.5, 0.3333, 0.224], ["C", 0.6667, 0.6667, 0.224], ["C", 0.8333, 0.0, 0.224], ["C", 0.6667, 0.1667, 0.224], ["C", 0.8333, 0.5, 0.224], ["C", 0.0, 0.8333, 0.224], ["C", 0.0, 0.3333, 0.224], ["H", 0.1667, 0.6667, 0.2464], ["H", 0.3333, 0.0, 0.2464], ["H", 0.1667, 0.1667, 0.2464], ["H", 0.3333, 0.5, 0.2464], ["H", 0.5, 0.8333, 0.2464], ["H", 0.5, 0.3333, 0.2464], ["H", 0.6667, 0.6667, 0.2464], ["H", 0.8333, 0.0, 0.2464], ["H", 0.6667, 0.1667, 0.2464], ["H", 0.8333, 0.5, 0.2464], ["H", 0.0, 0.8333, 0.2464], ["H", 0.0, 0.3333, 0.2464], ["Ba", 0.0553, 0.3983, 0.8049], ["O", 0.8391, 0.6606, 0.6068], ["O", 0.1936, 0.9699, 0.6903], ["O", 0.9754, 0.9819, 0.6091], ["O", 0.0674, 0.6006, 0.8581], ["Ba", 0.8364, 0.4637, 0.6558], ["Ga", 0.8778, 0.7438, 0.8343], ["O", 0.1717, 0.846, 0.9668], ["O", 0.9046, 0.0125, 0.9149], ["O", 0.4596, 0.9734, 0.7773], ["O", 0.829, 0.6629, 0.9658], ["O", 0.0436, 0.1632, 0.7973], ["Ga", 0.6331, 0.2593, 0.8338], ["O", 0.1093, 0.6534, 0.9146], ["O", 0.8867, 0.0956, 0.6635], ["Ga", 0.574, 0.425, 0.8844], ["Ga", 0.4796, 0.8524, 0.7155], ["O", 0.1643, 0.2013, 0.6523], ["O", 0.4945, 0.5372, 0.7863], ["O", 0.6767, 0.8567, 0.7735], ["O", 0.91, 0.7536, 0.8736], ["O", 0.4075, 0.7134, 0.7436], ["Ga", 0.8342, 0.884, 0.8859], ["Ga", 0.7719, 0.3544, 0.731], ["O", 0.4342, 0.738, 0.8131], ["Ga", 0.2371, 0.4044, 0.6438], ["O", 0.6595, 0.9091, 0.6998], ["Ga", 0.7339, 0.0962, 0.6871], ["O", 0.3169, 0.6784, 0.9643], ["O", 0.4042, 0.5262, 0.6612], ["O", 0.5669, 0.3856, 0.6662], ["Ba", 0.2064, 0.1477, 0.9304], ["Ga", 0.0596, 0.2099, 0.6828], ["Ga", 0.6751, 0.1561, 0.6213], ["O", 0.8411, 0.2497, 0.7118], ["Ba", 0.5441, 0.4779, 0.713], ["O", 0.2856, 0.0893, 0.7499], ["Ga", 0.4601, 0.0906, 0.7478], ["O", 0.2308, 0.9067, 0.8725], ["O", 0.6766, 0.3193, 0.6083], ["Ba", 0.4617, 0.6381, 0.9231], ["O", 0.5092, 0.0, 0.6081], ["Ba", 0.2432, 0.834, 0.8196], ["O", 0.3579, 0.1639, 0.9671], ["O", 0.9599, 0.8829, 0.7329], ["Ba", 0.8809, 0.0641, 0.7509], ["O", 0.9044, 0.0064, 0.8541], ["O", 0.5126, 0.0368, 0.716], ["Ba", 0.5158, 0.8027, 0.6483], ["Ba", 0.1616, 0.515, 0.7191], ["Ba", 0.6532, 0.9555, 0.8425], ["O", 0.4995, 0.5066, 0.6082], ["Ga", 0.0453, 0.061, 0.8282], ["O", 0.1199, 0.1898, 0.7171], ["Ga", 0.9209, 0.6953, 0.7328], ["O", 0.47, 0.0893, 0.8407], ["O", 0.222, 0.3764, 0.8961], ["O", 0.0079, 0.5106, 0.9662], ["O", 0.1619, 0.3277, 0.9633], ["O", 0.5096, 0.5046, 0.9655], ["Ba", 0.9976, 0.3433, 0.926], ["O", 0.6768, 0.3462, 0.965], ["Ga", 0.8848, 0.474, 0.8493], ["Ga", 0.3398, 0.0984, 0.866], ["Ga", 0.4699, 0.5829, 0.8241], ["O", 0.2727, 0.4393, 0.8285], ["Ga", 0.559, 0.5178, 0.6439], ["O", 0.7146, 0.7003, 0.6544], ["Ga", 0.9949, 0.145, 0.6282], ["O", 0.1769, 0.8424, 0.6073], ["O", 0.3298, 0.1799, 0.6071], ["O", 0.6476, 0.5361, 0.9143], ["Ga", 0.8138, 0.7984, 0.6235], ["O", 0.8871, 0.4185, 0.7636], ["O", 0.9956, 0.9952, 0.9671], ["O", 0.8412, 0.1612, 0.6074], ["O", 0.8065, 0.5254, 0.7119], ["O", 0.0927, 0.6845, 0.6588], ["O", 0.4238, 0.2401, 0.8913], ["Ga", 0.1791, 0.7934, 0.6902], ["O", 0.5868, 0.2914, 0.7434], ["Ga", 0.6794, 0.6934, 0.7834], ["O", 0.1421, 0.3259, 0.6091], ["Ga", 0.1491, 0.6769, 0.6233], ["O", 0.6658, 0.8361, 0.9647], ["Ga", 0.4855, 0.8133, 0.7766], ["O", 0.823, 0.2878, 0.8334], ["O", 0.7866, 0.6267, 0.7643], ["Ga", 0.7792, 0.4741, 0.7858], ["O", 0.6127, 0.3382, 0.802], ["O", 0.4877, 0.4851, 0.8573], ["O", 0.6795, 0.8363, 0.6066], ["O", 0.0347, 0.8906, 0.8165], ["O", 0.6497, 0.1425, 0.6586], ["Ba", 0.3452, 0.2633, 0.7924], ["Ga", 0.2833, 0.3596, 0.8627], ["O", 0.0956, 0.7092, 0.7246], ["Ga", 0.1503, 0.6841, 0.9513], ["O", 0.7012, 0.7161, 0.8223], ["Ga", 0.078, 0.7365, 0.8848], ["O", 0.0022, 0.5079, 0.6081], ["O", 0.3336, 0.7598, 0.6895], ["O", 0.2323, 0.1701, 0.8459], ["O", 0.1025, 0.3962, 0.6708], ["O", 0.6411, 0.8115, 0.8834], ["O", 0.7029, 0.3921, 0.8644], ["Ba", 0.3741, 0.1137, 0.6511], ["O", 0.8868, 0.5827, 0.8174], ["Ga", 0.836, 0.9831, 0.9505], ["Ga", 0.672, 0.5029, 0.9506], ["Ga", 0.1463, 0.0246, 0.7228], ["O", 0.3091, 0.6603, 0.6099], ["O", 0.8304, 0.1467, 0.9643]]}, "definitions": "The barrier for holes is the channel's valence edge less the insulator's, and that for electrons is the insulator's conduction edge less the channel's. By our own rule, the glass's valence edge passes over one filled level for every 20 anions, which in oxides usually puts it 0.2 to 0.7 eV under the highest, and with nitrogen can put it further. Its conduction edge passes over up to as many empty levels that are spread over fewer than ten atoms.", "run_times": ["r²SCAN and HSE06 on the channel's crystal (8 atoms): 8 s on 16 vCPUs (Intel Xeon).", "melt, quench and vibrations of the glass with PET-MAD, 6 runs (113 atoms): 2,467 to 2,678 s each on 4 vCPUs (AMD EPYC).", "r²SCAN relaxation of the glass in the DFT code, 6 runs (113 atoms): 236 to 598 s each on 16 vCPUs (AMD EPYC, Intel Xeon).", "levels of the glass in the DFT code, once with HSE06 and twice with dielectric-dependent PBE0, 6 runs (113 atoms): 511 to 1,018 s each on 16 vCPUs (AMD EPYC, Intel Xeon).", "melt and quench of the insulator on the channel with PET-MAD, 10 runs (281 atoms): 653 to 2,136 s each on 16 vCPUs (AMD EPYC, Intel Xeon).", "r²SCAN relaxation of the stack in the DFT code, 10 runs (377 atoms): 212 to 512 s each on 16 vCPUs (Intel Xeon)."]}